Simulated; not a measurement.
{"formula": "AgAu8Zn6", "space_group": "R-3", "property": "electric field gradients and quadrupole couplings", "method": {"name": "r²SCAN", "program": "dft", "known_error": "These runs use's own PAW data, which differ from the ground state's."}, "notes": ["The gradients are for atoms at rest. Vzz is the tensor's principal value of largest size. A coupling is the size of eQVzz/h, for the isotope's tabulated quadrupole moment Q (Stone, IAEA, INDC(NDS)-0833, 2021). A site's number counts its element's sites in the structure's order.", "Spin–orbit coupling is left out, which can move the gradients at and beside Au. In our tests it moved some heavy elements' by next to nothing, and Bi's in Bi₂Se₃ by over half."], "caution": "Some of these results are doubtful; see the notes after them.", "values": {"sites": {"Ag": {"Vzz_1e21_V_per_m2": 0.73, "asymmetry": 0.0}, "Au1": {"Vzz_1e21_V_per_m2": 23.2, "asymmetry": 0.0, "Vzz_axis": "along c", "isotope": "197Au", "quadrupole_coupling_size_MHz": 307, "highest_NQR_line_MHz": 153}, "Au2": {"Vzz_1e21_V_per_m2": -16.7, "asymmetry": 0.5, "Vzz_axis": "towards a neighbouring Au", "isotope": "197Au", "quadrupole_coupling_size_MHz": 221, "highest_NQR_line_MHz": 115}, "Zn": {"Vzz_1e21_V_per_m2": 4.06, "asymmetry": 0.23, "isotope": "67Zn", "quadrupole_coupling_size_MHz": 12.0, "highest_NQR_line_MHz": 3.56}}}, "structure": {"cell": {"a": 7.512, "c": 15.891}, "sites": [["Ag", "3a", 0, 0, 0], ["Au", "6c", 0, 0, 0.3824], ["Au", "18f", 0.0059, 0.3036, 0.118], ["Zn", "18f", 0.0055, 0.2984, 0.2834]], "relaxed_in": "r²SCAN", "starting_structure": "a calculated one from the Alexandria database"}, "ground_state": {"method": "r²SCAN", "program": "dft", "energy_above_hull_meV_per_atom": 52, "magnetic_order": "none"}, "notes_on_the_results": {"notes": ["By Löwdin's projections in the DFT code, Au1's d orbitals hold 9.78 electrons, and dxy + dx²−y² − (dxz + dyz)/2 − dz² is −0.06, with z along the axis of Vzz; Au2's d orbitals hold 9.79 electrons, and dxy + dx²−y² − (dxz + dyz)/2 − dz² is +0.03, with z along the axis of Vzz. These counts move charge from anions to cations, so they compare only between sites with like neighbours, and to about 0.03 electron. A positive imbalance makes Vzz more positive, but uneven p orbitals, which aren't counted, often outweigh it.", "The gradient at Au1 and Au2 is less sure than the known error says. Those of linear gold(I) were 11 to 38% too small, and those of square-planar gold(III) up to 1.9 mm/s off, most of all where the measured one is near zero.", "At Ag and Zn, a coarser mesh of k-points may change the gradient by up to a quarter, or by 0.04 × 10²¹ V/m² where it is small."]}, "run_times": {"this_property": ["r²SCAN single point with electric field gradients (15 atoms, 784 k-points): 49 s on 16 vCPUs (Intel Xeon).", "r²SCAN single point with electric field gradients on a coarser k-mesh as a check (15 atoms, 400 k-points): 23 s on 4 vCPUs (AMD EPYC).", "r²SCAN single point (15 atoms, 400 k-points): 29 s on 16 vCPUs (Intel Xeon).", "Together these used 22 vCPU-minutes."]}}